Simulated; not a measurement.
{"series": "Capture at the levels of As_Ga–Sn_Ga in zinc-blende GaAs", "what_changes": "the charge", "about": "These values are gathered from the members' own records, and the series may have further members that aren't given here. A pair of members is compared in the methods that have both. The methods disagree on it if two put it in opposite orders, each by more than any stated margin, and it's otherwise too close to tell if one is within that margin. Signs are counted likewise. A percentage is null where the mean size is within the margin. Agreement between methods doesn't show that they're right.", "quantities": [{"quantity": "the level above the valence band, in eV", "methods_and_checks": ["DFT, in supercells of 120 to 224 sites, with the screened hybrid HSE06, r²SCAN with 1/ε∞ of exact exchange (DD-r²SCAN), the middle-range hybrid HISS and plain r²SCAN. Each has its own band edges and its own curves, along the line between the two charges' minima. A small v is a vacancy. HSE06's levels passed their lab check, missing 55 measured ones, mostly in Si, Ge and GaN, by 0.13 eV on average (10% of the gap), while HISS's and r²SCAN's failed it. HSE06's differences within a host missed by 0.14 eV, nearly their own mean size, its only three in oxides were about 0.4 eV too shallow, and no gate oxide or silicon nitride was checked."], "members": [{"member": "(+3/+2)", "note": "Its own record has further notes. It's outside the gap in r²SCAN.", "HSE06": 0.23, "DD-r²SCAN": 0.16, "HISS": 0.41, "r²SCAN": -0.04}, {"member": "(+2/+1)", "note": "Its own record has further notes.", "HSE06": 0.57, "DD-r²SCAN": 0.55, "HISS": 0.76, "r²SCAN": 0.33}], "agreement": {"margin": 0.03, "all methods": {"on_each_pair's_order": {"disagree": 0}}, "DD-r²SCAN against HSE06": {"on_each_member's_sign": {"disagree": 0}, "on_each_pair's_order": {"disagree": 0}, "mean_difference": -0.045, "mean_absolute_difference_as_percent_of_the_mean_size": 11.2, "mean_absolute_difference_in_changes_between_members_as_percent_of_their_mean_size": 14.7}, "HISS against HSE06": {"on_each_member's_sign": {"disagree": 0}, "on_each_pair's_order": {"disagree": 0}, "mean_difference": 0.185, "mean_absolute_difference_as_percent_of_the_mean_size": 46.3, "mean_absolute_difference_in_changes_between_members_as_percent_of_their_mean_size": 2.9}, "r²SCAN against HSE06": {"on_each_pair's_order": {"disagree": 0}, "mean_difference": -0.255, "mean_absolute_difference_as_percent_of_the_mean_size": 63.8, "mean_absolute_difference_in_changes_between_members_as_percent_of_their_mean_size": 8.8}}}, {"quantity": "the mean of the two charges' relaxation energies, in eV", "methods_and_checks": ["DFT, in supercells of 120 to 224 sites, with the screened hybrid HSE06, r²SCAN with 1/ε∞ of exact exchange (DD-r²SCAN), the middle-range hybrid HISS and plain r²SCAN. Each has its own band edges and its own curves, along the line between the two charges' minima. A small v is a vacancy. These missed their lab check: 20 in HSE06, mostly in GaN, were too large by 0.17 eV on average (53% of their mean), as an offset and not a factor, though changes within a host were good to 28%."], "members": [{"member": "(+3/+2)", "note": "Its own record has further notes."}, {"member": "(+2/+1)", "note": "Its own record has further notes."}]}, {"quantity": "the classical barrier to capturing an electron, in eV, where the level is in the gap and the curves give one under 2.5", "methods_and_checks": ["DFT, in supercells of 120 to 224 sites, with the screened hybrid HSE06, r²SCAN with 1/ε∞ of exact exchange (DD-r²SCAN), the middle-range hybrid HISS and plain r²SCAN. Each has its own band edges and its own curves, along the line between the two charges' minima. A small v is a vacancy. These missed their lab check: half of 16 in HSE06 were 0.12 to 2.3 eV where the measured activation energy is under 0.09, so a high one doesn't show that the real capture is slow."], "members": [{"member": "(+3/+2)", "note": "Its own record has further notes. HSE06's and DD-r²SCAN's rest on an extended curve."}, {"member": "(+2/+1)", "note": "Its own record has further notes."}]}, {"quantity": "the classical barrier to capturing a hole, in eV, where the level is in the gap and the curves give one under 2.5", "methods_and_checks": ["DFT, in supercells of 120 to 224 sites, with the screened hybrid HSE06, r²SCAN with 1/ε∞ of exact exchange (DD-r²SCAN), the middle-range hybrid HISS and plain r²SCAN. Each has its own band edges and its own curves, along the line between the two charges' minima. A small v is a vacancy. These missed their lab check: half of 16 in HSE06 were 0.12 to 2.3 eV where the measured activation energy is under 0.09, so a high one doesn't show that the real capture is slow."], "members": [{"member": "(+3/+2)", "note": "Its own record has further notes.", "HSE06": 0.01, "DD-r²SCAN": 0.0, "HISS": 0.06}, {"member": "(+2/+1)", "note": "Its own record has further notes."}]}]}